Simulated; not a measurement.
{"formula": "RbY3F10", "space_group": "Fm-3m", "property": "relaxed structure and formation energy", "method": {"name": "r²SCAN", "program": "dft", "known_error": "On oxides and halides in our tests, it missed measured formation enthalpies by 0.07 eV per atom and volumes by 1% on average. Its competing phases and elements may have used any of our builds. Put on one zero, their energies agreed within 0.13 meV per atom in nine of ten, but about one magnetic run in fifty ended in another state."}, "notes": ["A learned potential took the relaxation's first steps, and DFT finished it. No distortion of lower symmetry was looked for, except any that an order of spins or orbitals brings, so the crystal may be unstable against one.", "The hull is built from a list of measured and predicted phases of these elements, in the same method. Most of those were relaxed by a learned potential and then loosely by DFT, which in a few left the potential's cell as it was.", "In our tests the cohesive energies of 22 transition metals missed by 0.4 eV per atom on average, and a compound carries its elements' errors in proportion.", "A label such as F1 counts that element's sites, in the structure's order.", "The formation energy is relative to bcc Rb, hcp Y (ferromagnetic in r²SCAN, unlike the real metal; the moments lower that metal by about 40 meV per Y atom) and F₂ molecules.", "The gap of a halide in r²SCAN is typically 25 to 35% too narrow, by our tests."], "structure": {"cell": {"a": 11.589}, "sites": [["Rb", "8c", 0.25, 0.25, 0.25], ["Y", "24e", 0.2599, 0, 0], ["F", "32f", 0.3893, 0.3893, 0.3893], ["F", "48h", 0, 0.1655, 0.1655]], "relaxed_in": "r²SCAN", "before_relaxation": {"source": "a calculated one from the Materials Cloud three-dimensional crystals database, as copied in the data set Massive Atomic Diversity", "space_group": "Fm-3m", "cell": {"a": 11.54}, "sites": [["Rb", "8c", 0.25, 0.25, 0.25], ["Y", "24e", 0.2598, 0, 0], ["F", "32f", 0.3892, 0.3892, 0.3892], ["F", "48h", 0, 0.1652, 0.1652]]}}, "values": {"formation_energy_eV_per_atom": -4.304, "energy_above_hull_meV_per_atom": 0, "cohesive_energy_eV_per_atom": 5.87, "band_gap_eV": 7.77, "gap_is_direct": true, "least_direct_gap_eV": 7.77, "density_g_per_cm3": 4.63, "volume_Å3_per_atom": 13.9, "magnetic_order": "none", "dimensions_of_bonding": 3, "is_polar": false, "nearest_neighbours_Å": {"Y–F": 2.21, "Rb–F": 2.8}, "neighbours": {"Rb": "16 F (4 at 2.80 and 12 at 3.21 Å)", "Y": "8 F (4 at 2.21 and 4 at 2.35 Å) [YF₈ square antiprism]", "F1": "3 Y at 2.35 Å and 1 Rb at 2.80 Å", "F2": "2 Y at 2.21 Å (149° apart) and 2 Rb at 3.21 Å"}, "shortest_distances_of_other_pairs_Å": {"Y–Y": 3.93}, "lowest_mixture_of_other_formulas": [{"formula": "RbY2F7", "space_group": "C2/m", "share_of_atoms": 0.714, "formation_energy_eV_per_atom": -4.209, "structure_is_by_analogy": true}, {"formula": "YF3", "space_group": "Pnma", "share_of_atoms": 0.286, "formation_energy_eV_per_atom": -4.486, "structure_is_from": "the Materials Project"}], "energy_above_that_mixture_meV_per_atom": -15}, "measured": ["Measured on RbY3F10 (P63mc): volume 13.91 Å³/atom (293 K, diffraction)."], "notes_on_the_results": {"notes": ["Through its 8 F, Y shares edges with 4 Y, and corners with 4 Y. That count leaves out Rb.", "Another structure of this formula, a measured one (COD 2107297) in space group P6_3mc, is level with the crystal, and has nearly the same volume.", "The relaxed crystal is itself among the listed phases, one built by analogy with a form of RbTb₃F₁₀.", "No moments survive from a start with parallel spins.", "The band gap is direct, at Γ."]}, "run_times": {"relaxation_and_ground_state": ["The learned potential PET-MAD, first guess at the structure, which DFT may not use (28 atoms): 15 s on 4 vCPUs (Intel Xeon).", "r²SCAN single point, 2 runs (28 atoms): 15 s (5×5×5 k-mesh) and 23 s (3×3×3 k-mesh, spin-polarised) on 4 vCPUs (AMD EPYC).", "r²SCAN relaxation (28 atoms, 3×3×3 k-mesh, 5 steps): 11 s on 4 vCPUs (AMD EPYC).", "r²SCAN single point with band energies (28 atoms, 3×3×3 k-mesh, bands at 22 k-points): 9 s on 16 vCPUs (Intel Xeon).", "r²SCAN single point with band energies (28 atoms, 3×3×3 k-mesh, bands at 2 k-points): 9 s on 4 vCPUs (AMD EPYC).", "Together these used 7.3 vCPU-minutes."]}}